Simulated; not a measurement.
{"material": "amorphous SiO₂/largely crystalline HfO₂ with an oxide layer of 75% Pm and 25% Lu", "family": "dipole layers between amorphous silica and largely crystalline hafnia", "design": {"dopant": "Pm", "codopant": "Lu", "share": 25}, "added_cations_1e14_per_cm2": {"Lu": 1.81, "Pm": 5.44}, "method": "Learned potentials made this structure. NEP89 quenched the two films, and PET-MAD relaxed them, and then, with every mass set to 25 u, melted the middle of the stack at 5000 K, held it at 3200 K for 4.5 ps, cooled it to 1400 K in 9 ps and then to 100 K, and relaxed it. r²SCAN in our DFT code at 500 eV (PAW, Γ point, dipole correction) then relaxed it for up to 12 steps, towards 0.12 eV/Å. Atoms tagged 0 stayed where the potentials put them, and those tagged 2 moved as one body. The undoped stacks' and crystalline oxides' values were calculated beforehand in our DFT code, with the same PAW files. A threshold shift is the vacuum step of a blank, which is the same stack with a layer of HfO₂, less this stack's. The learned potential is poor for open 4f shells, so it melted La in place of Pm, and only the DFT relaxation tells the two apart. There Pm is trivalent, with its 4f electrons held in the core, so their levels are left out of the gap.", "check_against_measurements": "This method missed its check: for six elements, differences between mean shifts were 0.32 V off, where 0.25 was allowed and predicting no change gives 0.44. That supports a large change's direction, and not its size. The other quantities are unchecked. No measured shift was compared for Lu. No measured shift was compared for Pm.", "limits": "There is no silicon channel, gate metal or fixed charge, and the layer was put at the interface by hand. The potentials have no explicit long-range electrostatics. PET-MAD's energies favour large dipoles more than r²SCAN's do, so it probably exaggerates differences between layers. The slab's free faces can set its gap. The melt's height is fixed by an assumed volume for each oxide, which the added thickness mostly repeats.", "note": "This is one small glass. Its step scatters from glass to glass by 0.6 to 1.2 V, depending on the layer, so only the mean of many is a prediction. A state's shares are as our DFT code divides it among the atoms, and another division would give other shares.", "caution": "Some of these results are doubtful; see the notes after them.", "zero_of_the_shifts": "The blank only adds HfO₂ to HfO₂, which should shift nothing, yet its vacuum step lies 0.26 ± 0.05 V from that of the stack with no layer, for an unknown cause. So the zero of these shifts is unsure by about that much, and those from the blank were mostly more negative than the measured ones.", "threshold_shift_of_all_cells_V": {"mean": -0.465, "standard_error": 0.071, "cells": 128, "mean_from_the_stack_with_no_layer": -0.201}, "r2SCAN": {"vacuum_step_hafnia_less_silica_eV": -2.25, "slab_gap_eV": 3.626, "highest_filled_state_shares": {"Si": 0.04, "O": 0.95, "Hf": 0.0, "Pm": 0.01, "Lu": 0.0}, "lowest_empty_state_shares": {"Si": 0.0, "O": 0.4, "Hf": 0.6, "Pm": 0.0, "Lu": 0.0}, "threshold_shift_V": 0.77, "largest_force_left_eV_per_angstrom": 0.411, "dopants": {"Lu": {"effective_coordination_number": 5.35, "oxygen_bond_angstrom": 2.167, "share_of_its_oxygens_on_Si": 0.5, "share_of_its_oxygens_on_Hf": 0.7}, "Pm": {"effective_coordination_number": 5.52, "oxygen_bond_angstrom": 2.349, "share_of_its_oxygens_on_Si": 0.5, "share_of_its_oxygens_on_Hf": 0.46}}, "Si_O_Si_bridges": 41, "oxygens_on_one_Si": 14, "O_O_bonds": 0}, "structure_from_the_learned_potentials": {"cell_angstrom": [10.5, 10.5, 30.0], "elements": "Si O Si O O O O O O Si O O Si O O O Si O O O Si O O O Si O O O O O Si O Si Si Si Si Si Si O O O O O Si Si O O O Si O O Si O Si Si O O Si O Si O O O O Si O O O O O Si O O Hf O O O O O O O O Hf Hf O Hf O O Hf O O O O O O O O O Hf Hf Hf Hf Hf Hf Hf O Hf O O O O O Hf Hf Hf Hf O O O Hf O O O Hf O O O Hf O O O O O Hf Hf O O O O Hf O Hf O O O Pm O O Pm Pm Lu O O O Lu Pm O O O O O O Pm Pm", "tags": "00101001100001000111111100000101000011100011011011010110011001000110111021122122111211212121211222121211122111121121221122221122221212211212122111111111111111111111", "positions_angstrom": [[4.132, 8.754, 6.178], [2.688, 8.373, 5.477], [0.528, 3.995, 13.347], [7.721, 10.191, 6.54], [7.714, 10.224, 18.952], [3.812, 10.216, 6.786], [1.936, 1.716, 6.297], [1.606, 1.871, 10.784], [4.619, 7.284, 14.95], [5.612, 3.394, 6.89], [0.353, 2.418, 8.387], [10.269, 0.332, 6.893], [8.254, 7.881, 8.714], [10.07, 0.362, 11.55], [8.756, 3.938, 8.149], [3.432, 5.638, 8.597], [9.342, 2.672, 8.98], [4.082, 1.102, 11.048], [3.574, 5.884, 11.954], [5.848, 3.035, 11.192], [4.693, 6.607, 10.97], [5.451, 5.415, 10.181], [9.565, 2.788, 10.566], [1.567, 6.964, 13.1], [0.407, 1.832, 6.848], [3.043, 1.366, 8.566], [9.001, 9.326, 8.697], [4.945, 4.82, 6.467], [0.233, 7.231, 5.798], [10.128, 5.322, 16.924], [9.237, 6.753, 6.237], [3.776, 7.61, 10.058], [8.638, 3.799, 6.522], [2.546, 6.866, 9.222], [3.883, 5.871, 7.042], [1.753, 7.31, 6.324], [1.901, 6.045, 11.849], [8.065, 4.712, 13.251], [3.583, 3.448, 10.045], [9.83, 2.774, 6.021], [2.514, 5.866, 6.146], [5.71, 3.415, 8.495], [1.464, 6.506, 10.347], [5.351, 0.825, 14.78], [7.04, 8.724, 6.32], [7.865, 5.499, 11.852], [6.088, 9.993, 14.377], [8.46, 1.379, 8.502], [5.159, 3.839, 9.963], [0.144, 2.477, 12.947], [4.424, 7.41, 7.066], [8.776, 6.135, 17.164], [5.634, 8.903, 5.516], [7.504, 7.088, 11.69], [0.132, 1.83, 11.421], [9.16, 6.843, 7.86], [8.917, 5.226, 5.809], [3.043, 1.916, 10.096], [7.984, 7.441, 10.202], [3.354, 1.25, 6.998], [6.888, 8.104, 7.842], [1.262, 4.571, 12.004], [7.098, 3.296, 6.225], [4.581, 2.198, 6.486], [8.854, 0.055, 7.652], [6.629, 0.55, 11.672], [1.473, 4.308, 14.592], [1.863, 7.658, 7.944], [2.43, 6.263, 16.241], [5.865, 7.327, 11.813], [5.445, 1.571, 11.834], [8.114, 7.74, 5.574], [9.17, 1.516, 24.469], [4.382, 2.054, 17.109], [8.085, 4.993, 20.828], [6.361, 1.513, 24.519], [9.171, 5.018, 24.467], [0.953, 1.273, 16.879], [1.431, 3.264, 22.708], [3.926, 8.514, 24.47], [8.043, 8.395, 20.799], [0.136, 5.027, 20.568], [1.421, 8.595, 19.33], [10.465, 10.263, 24.096], [9.116, 10.163, 15.151], [6.764, 1.514, 19.364], [3.921, 1.521, 24.465], [2.993, 7.292, 18.741], [7.798, 1.515, 22.996], [8.116, 2.981, 18.929], [3.962, 6.764, 22.51], [2.799, 8.614, 20.906], [9.176, 8.516, 24.47], [7.521, 5.088, 16.967], [0.079, 8.57, 20.819], [3.918, 5.018, 24.471], [6.36, 5.014, 24.52], [3.956, 3.271, 22.51], [3.993, 3.087, 20.344], [5.215, 6.765, 24.096], [10.431, 10.161, 16.538], [2.549, 5.016, 22.994], [9.572, 3.274, 20.37], [9.571, 6.698, 20.44], [4.08, 6.965, 20.38], [6.681, 3.265, 22.707], [10.468, 6.765, 24.092], [5.479, 3.254, 18.898], [5.069, 0.652, 18.464], [8.024, 1.402, 20.937], [10.492, 1.352, 20.452], [9.207, 3.264, 22.513], [1.288, 1.457, 18.84], [4.051, 10.416, 20.308], [7.798, 5.015, 22.996], [6.789, 8.308, 19.002], [9.21, 10.263, 22.512], [1.111, 5.015, 24.517], [8.307, 6.7, 18.692], [9.254, 10.18, 20.41], [1.11, 1.514, 24.523], [6.367, 8.516, 24.522], [6.684, 10.264, 22.704], [5.21, 3.265, 24.094], [5.746, 6.474, 19.49], [8.133, 8.034, 12.826], [6.686, 6.766, 22.709], [5.218, 10.263, 24.094], [1.434, 10.265, 22.708], [3.96, 10.262, 22.513], [1.271, 8.808, 16.211], [9.21, 6.766, 22.51], [3.307, 5.013, 20.57], [2.553, 8.516, 22.996], [2.547, 1.515, 22.997], [5.31, 1.52, 20.82], [2.974, 2.744, 18.478], [1.437, 6.767, 22.702], [10.454, 9.999, 18.63], [10.461, 3.264, 24.096], [2.703, 1.567, 20.784], [7.802, 8.515, 22.997], [1.117, 8.513, 24.519], [5.252, 8.818, 20.197], [3.963, 0.662, 15.688], [8.37, 0.043, 12.959], [2.623, 10.235, 18.824], [4.716, 3.777, 16.097], [3.651, 8.458, 16.546], [1.589, 5.121, 18.207], [6.944, 4.823, 19.025], [0.354, 7.02, 18.826], [7.746, 3.177, 13.623], [6.217, 1.66, 15.964], [6.813, 3.676, 15.503], [3.66, 5.291, 14.56], [9.674, 4.924, 13.638], [5.087, 1.784, 13.467], [8.836, 7.429, 16.222], [0.372, 3.217, 18.809], [7.062, 5.492, 14.304], [6.002, 8.351, 17.237], [6.852, 7.894, 14.945], [0.45, 6.785, 15.077]]}, "structure_after_r2SCAN": {"cell_angstrom": [10.5, 10.5, 30.0], "elements": "Si O Si O O O O O O Si O O Si O O O Si O O O Si O O O Si O O O O O Si O Si Si Si Si Si Si O O O O O Si Si O O O Si O O Si O Si Si O O Si O Si O O O O Si O O O O O Si O O Hf O O O O O O O O Hf Hf O Hf O O Hf O O O O O O O O O Hf Hf Hf Hf Hf Hf Hf O Hf O O O O O Hf Hf Hf Hf O O O Hf O O O Hf O O O Hf O O O O O Hf Hf O O O O Hf O Hf O O O Pm O O Pm Pm Lu O O O Lu Pm O O O O O O Pm Pm", "tags": "00101001100001000111111100000101000011100011011011010110011001000110111021122122111211212121211222121211122111121121221122221122221212211212122111111111111111111111", "positions_angstrom": [[4.132, 8.754, 6.178], [2.688, 8.373, 5.477], [0.332, 3.967, 13.288], [7.721, 10.191, 6.54], [7.431, 10.114, 18.708], [3.812, 10.216, 6.786], [1.936, 1.716, 6.297], [1.587, 1.76, 10.805], [4.374, 7.049, 14.738], [5.612, 3.394, 6.89], [0.353, 2.418, 8.387], [10.269, 0.332, 6.893], [8.254, 7.881, 8.714], [10.01, 0.287, 11.528], [8.756, 3.938, 8.149], [3.432, 5.638, 8.597], [9.342, 2.672, 8.98], [4.091, 0.999, 11.03], [3.444, 5.862, 12.012], [5.85, 2.908, 11.173], [4.611, 6.53, 11.037], [5.364, 5.323, 10.278], [9.564, 2.754, 10.567], [1.365, 6.944, 13.097], [0.407, 1.832, 6.848], [3.043, 1.366, 8.566], [9.001, 9.326, 8.697], [4.945, 4.82, 6.467], [0.233, 7.231, 5.798], [9.891, 5.171, 16.75], [9.237, 6.753, 6.237], [3.764, 7.569, 10.105], [8.638, 3.799, 6.522], [2.546, 6.866, 9.222], [3.883, 5.871, 7.042], [1.753, 7.31, 6.324], [1.769, 6.053, 11.845], [7.876, 4.538, 13.128], [3.56, 3.376, 10.098], [9.83, 2.774, 6.021], [2.514, 5.866, 6.146], [5.71, 3.415, 8.495], [1.43, 6.524, 10.33], [5.37, 0.49, 14.712], [7.04, 8.724, 6.32], [7.773, 5.337, 11.714], [6.344, 9.81, 14.308], [8.46, 1.379, 8.502], [5.137, 3.752, 9.978], [0.103, 2.422, 12.922], [4.424, 7.41, 7.066], [8.492, 5.927, 16.843], [5.634, 8.903, 5.516], [7.457, 6.933, 11.633], [0.088, 1.746, 11.414], [9.16, 6.843, 7.86], [8.917, 5.226, 5.809], [3.026, 1.837, 10.117], [7.951, 7.417, 10.194], [3.354, 1.25, 6.998], [6.888, 8.104, 7.842], [1.135, 4.574, 11.997], [7.098, 3.296, 6.225], [4.581, 2.198, 6.486], [8.854, 0.055, 7.652], [6.687, 0.403, 11.59], [1.206, 4.297, 14.578], [1.863, 7.658, 7.944], [2.224, 6.096, 16.146], [5.828, 7.233, 11.852], [5.494, 1.41, 11.783], [8.114, 7.74, 5.574], [8.944, 1.416, 24.201], [3.777, 1.708, 16.743], [7.875, 4.906, 20.57], [6.135, 1.414, 24.251], [8.945, 4.919, 24.198], [1.69, 1.235, 16.664], [1.205, 3.165, 22.439], [3.7, 8.415, 24.202], [7.821, 8.273, 20.522], [-0.103, 4.9, 20.218], [1.195, 8.502, 18.945], [10.239, 10.163, 23.827], [9.484, 10.338, 14.869], [6.473, 1.442, 19.041], [3.695, 1.421, 24.197], [2.777, 7.174, 18.48], [7.572, 1.416, 22.728], [7.889, 2.874, 18.644], [3.736, 6.664, 22.242], [2.518, 8.479, 20.631], [8.951, 8.417, 24.201], [7.23, 4.889, 16.681], [-0.178, 8.557, 20.41], [3.692, 4.919, 24.202], [6.134, 4.914, 24.252], [3.73, 3.172, 22.242], [3.808, 3.039, 20.102], [4.989, 6.666, 23.828], [10.762, 10.361, 16.235], [2.324, 4.917, 22.726], [9.306, 3.147, 20.087], [9.336, 6.608, 20.14], [3.829, 6.855, 20.12], [6.455, 3.166, 22.438], [10.242, 6.666, 23.823], [5.283, 3.249, 18.777], [4.698, 0.625, 18.246], [7.78, 1.336, 20.642], [10.284, 1.272, 20.308], [8.981, 3.164, 22.244], [1.199, 1.42, 18.825], [3.846, 10.304, 20.075], [7.572, 4.916, 22.727], [6.562, 8.178, 18.739], [8.984, 10.164, 22.244], [0.885, 4.916, 24.249], [8.078, 6.587, 18.362], [9.012, 10.142, 20.102], [0.885, 1.415, 24.255], [6.141, 8.417, 24.253], [6.458, 10.165, 22.435], [4.984, 3.166, 23.825], [5.523, 6.356, 19.285], [8.102, 7.815, 12.824], [6.46, 6.667, 22.441], [4.992, 10.164, 23.826], [1.208, 10.166, 22.439], [3.735, 10.162, 22.244], [1.14, 8.629, 16.338], [8.985, 6.667, 22.241], [3.014, 4.936, 20.374], [2.327, 8.417, 22.728], [2.321, 1.416, 22.728], [5.097, 1.396, 20.578], [2.755, 2.796, 18.354], [1.211, 6.668, 22.433], [10.294, 10.193, 18.249], [10.235, 3.164, 23.828], [2.473, 1.477, 20.54], [7.576, 8.416, 22.729], [0.891, 8.414, 24.25], [5.009, 8.705, 19.91], [3.924, 0.08, 15.401], [8.365, -0.323, 12.841], [2.41, 10.128, 18.641], [4.274, 3.419, 15.751], [3.503, 8.16, 16.369], [1.295, 4.972, 18.044], [6.734, 4.73, 18.774], [0.136, 6.882, 18.575], [7.648, 2.994, 13.52], [5.934, 1.425, 15.961], [6.459, 3.388, 15.25], [3.355, 5.1, 14.467], [9.458, 4.855, 13.574], [5.153, 1.538, 13.443], [8.543, 7.132, 15.794], [0.101, 3.011, 18.493], [6.712, 5.251, 14.053], [5.794, 8.148, 16.962], [6.533, 7.571, 14.689], [0.27, 6.64, 15.036]]}, "notes_on_the_results": {"known_limit": "Where our DFT code holds a lanthanide's 4f shell in the core, it uses pslibrary's PAW files with an added f projector. That projector was set by agreement with VASP, so a repeat in VASP isn't wholly independent. "}, "run_times": ["melt and quench of 2 cells with the learned potential PET-MAD, 64 runs (164 atoms): 3,929 to 6,379 s each on 4 vCPUs (AMD EPYC).", "r²SCAN relaxation in our DFT code, 128 runs (164 atoms): 197 to 1,053 s each on 16 vCPUs (AMD EPYC, Intel Xeon).", "HSE06 single point in our DFT code, 4 runs (164 atoms): 778 to 956 s each on 16 vCPUs (AMD EPYC, Intel Xeon)."]}